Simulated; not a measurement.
{"film": "amorphous Ga–Zn oxide (Ga:Zn = 1:2)", "defect": "one H in an oxygen vacancy", "method": "Plane-wave PAW DFT in VASP 6.6.1, with the potentials In_d, Ga_d_GW, Zn, O and H, at 450 eV, in a periodic amorphous cell of about 72 metal atoms, made self-consistent at the one k-point (¼, ¼, ¼). Each run begins with a rough one in PBEsol, which in a charged cell gives a BRMIX warning, as it starts from neutral atoms. Every run is a single point at a structure that r²SCAN relaxed in our DFT code, in a cell that a learned potential had quenched. A defect's structure is a minimum from a search about one site. It needn't be the lowest there, nor its charge the stable one. The cell has one defect for about 100 O, and a uniform background cancels any charge. Its O are matched to the perfect film's by the least movement, which also names any vacant site, and a distance from the defect is from the nearest of that site and its H. r²SCAN and LAK are meta-GGAs, and HSE06 is a screened hybrid. A shift is a core electron's binding energy, as XPS sees it, less its element's mean in the perfect cell. An initial-state shift has no hole, and is that of the depth of r²SCAN's 1s level, for the metals too. A shift with the hole comes from the cost in total energy of taking an electron from one atom's O 1s, In 3d, Ga 2p or Zn 2p shell and out of the cell, while the valence electrons relax, without spin, and the atoms and the other core electrons are held. That cost less the 1s level's depth is set against its mean over eight O, or two atoms of that metal, drawn at random from the perfect cell, and the difference is added to the initial-state shift. A defect's cell is aligned with the perfect one on the levels of the half of the atoms that lie furthest from the defect. The atoms described are any hydroxyl's O, the nearest metal to any H on metal and, where electrons are trapped, the nearby metal or pair of metals whose spheres gain most s electrons in r²SCAN. Beside an H, those must also match the metals that hold the electrons in our DFT code. If that leaves no O or no metal, the most changed one is added, which is that within 4 Å whose 1s level the defect moves most, up or down. In, Ga and Zn count as bonded to O within 2.65, 2.35 and 2.5 Å, and to H within 2.45, 2.2 and 2.25, and H to O within 1.3.", "film's_making": "The film is modelled by 7 cubic, periodic and stoichiometric cells of 156 atoms, with no surface and no hydrogen of their own. A learned potential cooled each from a melt, at 30 K/ps from 1,900 to 700 K, at no pressure. Most compositions were cooled more slowly, but those like this one then tend to crystallise. 1 more of this film's cells was dropped for beginning to crystallise. r²SCAN relaxed the cells to zero pressure, though a cube keeps a shear stress of about 1 GPa, and aged them: it put a vacancy (neutral, and +2) or a proton at each O, or a hydride beside each metal atom, relaxed, undid that and relaxed again, and kept any form that was over 0.04 eV lower with no O–O or metal–metal bond. A wider search can still find lower ones. A sputtered or ALD film isn't made so, and its structure may differ.", "known_errors": "An initial-state shift can have the wrong sign beside a defect: in our first 450 or so defects, r²SCAN's hole added 0.4 to 1.0 eV at a hydroxyl, and took 0.3 to 1.0 eV from a metal with trapped electrons, 0.2 ± 0.1 from a hydride's metal and 0.1 ± 0.2 from an O beside a vacancy. Beside a charged defect that was alone, with no free carriers, the shifts would be roughly 0.2 eV higher for each positive charge and lower for each negative one, which can be 100% of them, and that isn't added. The few drawn atoms leave the zero of the shifts with a hole unsure by about 0.04 eV, or 8% of a shift of 0.5 eV. In five defects' cells, a cutoff of 600 eV or four k-points moved r²SCAN's shifts by at most 0.01 eV, or 2% of their mean size. Between gases, such shifts were within about 5% of those of PySCF with all electrons, though each metal had only two or three gases. No larger cell was tried, and no second code has repeated a film.", "lab_check": "Against hydroxyls' measured O 1s shifts in eight crystalline hydroxides and oxyhydroxides, r²SCAN's were 14% (0.16 eV) off on average, mostly too small, which passes our bar of 25%. LAK's and HSE06's were 12% off. In amorphous InGaZnO₄, ZnGa₂O₄ and ZnAl₂O₄, seven separations of O 1s from a metal's line, less the same in that metal's own oxide, were 92% (0.23 eV) off in r²SCAN, which misses that bar, though the sources themselves scatter by 0.1 to 0.3 eV. The shifts of metal–metal bonds in GaSe and InSe had the right sign and were 33% too small, but are too few for a test. No shift at a vacancy or a hydride was checked.", "series": "XPS shifts: single H atoms in oxygen vacancies in amorphous Ga–Zn oxide (Ga:Zn = 1:2)", "cell": {"name": "cell 1, site 154", "atoms_with_no_defect": "Ga24 Zn48 O84", "side_Å": 12.56, "film's_density_g/cm³": 5.14}, "charge": "+1", "hydrogen_is": "H on metal", "metals_about_the_vacant_site_in_the_perfect_film": "Ga2Zn", "atoms_within_4_Å_of_the_defect_or_described_below,_by_their_numbers_in_this_cell,_xyz_in_Å": "the vacant site: -0.17 -0.34 0.04; H 155: 0.00 0.00 0.00; Ga 14: 1.27 0.05 0.89; O 146: 0.86 -2.29 1.02; O 76: 1.62 2.01 0.59; Zn 50: -0.95 -2.49 1.78; O 142: -1.85 1.97 1.16; Ga 20: -2.61 0.33 1.57; O 107: -1.63 -0.81 2.60; O 127: 1.41 -0.29 2.72; O 89: 3.09 -0.06 0.29; Zn 31: -0.09 2.95 1.01; O 81: -3.35 -0.41 0.08; O 141: 2.04 -1.60 -1.97; Zn 54: 1.29 -0.15 -3.00; Zn 68: 2.73 1.56 -0.99; O 122: 1.37 1.74 -2.45; Zn 34: 1.80 -3.07 -0.36; Ga 13: -3.11 -2.23 -0.50; Zn 28: -2.40 2.55 -0.66; Zn 26: -0.21 2.84 -2.32; O 126: -2.09 -2.92 -1.83; O 79: -2.08 1.90 -2.46; Zn 35: 2.14 -2.28 2.44; Zn 69: -1.07 -2.14 -3.24; O 119: -2.69 -3.15 1.03; O 98: -0.82 3.79 -0.62", "atoms": [{"line": "O 1s of atom 126", "is": "the most changed O within 4 Å", "neighbours_(and_how_many_O_each_metal_has)": "Ga at 1.81 Å (4 O), Zn at 1.91 Å (4 O), Zn at 1.94 Å (4 O)", "from_the_defect_Å": 3.72, "in_the_perfect_film": "Ga at 1.87 Å (4 O), Zn at 1.99 Å (4 O), Zn at 2.12 Å (4 O), Zn at 2.16 Å (4 O)", "moved_from_there_Å": 0.44, "initial-state_shift_in_r²SCAN_eV": 0.04, "of_which_the_change_from_the_perfect_film_eV": -1.0, "shift_with_the_hole_eV": {"r²SCAN": 0.13, "LAK": 0.14, "HSE06": 0.11}}, {"line": "Ga 2p of atom 14", "is": "the nearest metal to an H on metal", "neighbours": "O at 1.87, 1.92 and 2.02 Å; H at 1.55 Å; nearest metal Zn at 2.82 Å", "from_the_defect_Å": 1.55, "in_the_perfect_film": "O at 1.80, 1.86, 1.87 and 1.91 Å; nearest metal Zn at 2.82 Å", "moved_from_there_Å": 0.21, "initial-state_shift_in_r²SCAN_eV": 0.32, "of_which_the_change_from_the_perfect_film_eV": -0.09, "shift_with_the_hole_eV": {"r²SCAN": 0.23, "LAK": 0.25, "HSE06": 0.21}}], "other_atoms_within_4_Å": {"columns": "the atom (and its neighbours), its distance from the defect in Å, its initial-state shift in r²SCAN, and the change in that from the perfect film, in eV", "rows": ["O 146 (Zn3, was Zn4) 2.41 0.17 0.13", "O 76 (GaZn3) 2.65 0.20 -0.48", "Zn 50 (4 O) 2.87 -0.16 -0.26", "O 142 (GaZn3) 2.94 0.61 -0.30", "Ga 20 (4 O) 2.96 0.33 0.00", "O 107 (GaZn3) 2.98 0.17 -0.16", "O 127 (Ga2Zn) 3.08 0.25 0.15", "O 89 (GaZn3) 3.10 0.43 -0.24", "Zn 31 (4 O) 3.11 0.17 -0.12", "O 81 (Ga3) 3.18 0.47 0.05", "O 141 (GaZn3) 3.24 -0.02 -0.57", "Zn 54 (4 O) 3.27 0.02 -0.04", "Zn 68 (4 O) 3.30 0.52 -0.17", "O 122 (Zn4) 3.30 0.01 -0.10", "Zn 34 (4 O) 3.39 0.69 -0.01", "Ga 13 (4 O) 3.53 -0.01 -0.27", "Zn 28 (4 O) 3.56 0.22 -0.15", "Zn 26 (4 O) 3.67 0.02 -0.19", "O 79 (Zn4) 3.74 -0.28 -0.08", "Zn 35 (4 O, was 5 O) 3.85 0.37 0.05", "Zn 69 (4 O) 3.85 -0.19 -0.33", "O 119 (GaZn2) 3.89 -0.07 -0.07", "O 98 (GaZn3) 3.92 0.22 -0.24"]}, "initial-state_shifts_in_r²SCAN_of_the_cell's_83_O": {"mean_change_from_the_perfect_film_of_the_13_within_4_Å_eV": -0.22, "greatest_eV": {"here": 0.94, "at_the_same_sites_in_the_perfect_film": 1.04}, "number_over_+0.8_eV": {"here": 1, "at_the_same_sites_in_the_perfect_film": 3}}, "rough_addition_to_the_shifts_beside_the_defect_if_it_were_alone,_with_no_background_or_free_carriers,_as_a_point_charge_in_the_film's_calculated_static_permittivity_eV": 0.25, "mean_seconds_for_one_hole_on_16_vCPUs,_with_the_last_two_starting_from_r²SCAN's_orbitals": {"the start in PBEsol": 202, "r²SCAN": 250, "LAK": 236, "HSE06": 2016}, "run_times": ["r²SCAN ground state, with core levels and field gradients, in VASP, 2 runs (156 atoms): 458 to 846 s each on 16 vCPUs (AMD EPYC).", "single points with a core hole in r²SCAN, then LAK, then HSE06, in VASP, 2 runs (156 atoms): 2,336 to 3,075 s each on 16 vCPUs (Intel Xeon).", "LAK ground state, with core levels and field gradients, in VASP (156 atoms): 447 s on 16 vCPUs (Intel Xeon).", "HSE06 ground state, with core levels and field gradients, in VASP (156 atoms): 5,134 s on 16 vCPUs (AMD EPYC)."]}